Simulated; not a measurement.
{"formula": "FeTi4(PO4)6", "space_group": "C2", "property": "effective masses", "method": {"name": "r²SCAN+U without spin–orbit coupling or phonons, as the bare bands' conductivity masses, averaged over each edge's carriers at 300 K", "program": "The DFT code and BoltzTraP2 26.3.1"}, "notes": ["A carrier's mass is the harmonic mean over directions.", "The distance to the next band is the least at one k-point, among the states within 0.1 eV of the edge.", "A density-of-states mass is that of one band with both spins which would hold as many carriers.", "The moments are held in their order, which a real crystal may have lost at 300 K. Another order, even of nearly the same energy, can halve or double a heavy mass.", "Values are capped at 50 mₑ. A heavier mass is only rough, and the interpolation's noise can make it far too light.", "The calculated cell is nearly 2 copies of a smaller one. That folds the bands, so the next band can be the same one, brought from another wavevector.", "These masses can depend strongly on the U, and with the same U two codes differed by a quarter in one of our tests. Real carriers in such a crystal may hop as small polarons, which are left out.", "The remaining notes are on the crystal's structure and ground state.", "In our tests on oxides, the gap in r²SCAN with a U missed measured ones by 0.5 eV on average, and was about as often too wide as too narrow.", "r²SCAN+U can choose the wrong magnetic order, or give one to a crystal that really has none.", "With a U, an order of the d orbitals can distort a crystal far more than it really does."], "caution": "Some of these results are doubtful; see the notes after them.", "values": {"electron_mass_mₑ": "over 50", "electron_masses_by_direction_mₑ": {"at 14° from a": "over 50", "along b": "over 50", "at 14° from the normal to the ab plane": "over 50"}, "electron_density_of_states_mass_mₑ": 17, "effective_density_of_conduction_states_at_300_K_per_cm3": 1.8e+21, "distance_to_the_next_conduction_band_of_its_spin_eV": 0.1, "distance_to_the_conduction_bottom_of_the_other_spin_eV": 0.01, "hole_mass_mₑ": "over 50", "hole_masses_by_direction_mₑ": {"along b": "over 50", "at 15° from the normal to the bc plane": "over 50", "at 15° from c": "over 50"}, "hole_density_of_states_mass_mₑ": 13, "effective_density_of_valence_states_at_300_K_per_cm3": 1.2e+21, "distance_to_the_next_valence_band_of_its_spin_eV": 0.0, "distance_to_the_valence_top_of_the_other_spin_eV": 0.77}, "structure": {"cell": {"a": 14.833, "b": 8.56, "c": 14.857, "beta": 109.3}, "sites": [["Fe", "4c", 0.1231, 0, 0.3732], ["Ti", "4c", 0.0522, 0.999, 0.1581], ["Ti", "4c", 0.0567, 0.5, 0.6677], ["Ti", "4c", 0.1957, 0.0016, 0.5843], ["Ti", "4c", 0.1957, 0.4991, 0.089], ["P", "2a", 0, 0.2886, 0], ["P", "2b", 0, 0.7885, 0.5], ["P", "4c", 0.102, 0.1381, 0.7432], ["P", "4c", 0.1088, 0.6501, 0.2558], ["P", "4c", 0.1438, 0.3571, 0.4998], ["P", "4c", 0.1448, 0.8548, 0.0007], ["P", "4c", 0.2475, 0.2111, 0.2579], ["O", "4c", 0.0098, 0.0511, 0.7415], ["O", "4c", 0.0134, 0.5879, 0.2573], ["O", "4c", 0.0167, 0.1835, 0.0886], ["O", "4c", 0.0383, 0.6895, 0.5888], ["O", "4c", 0.0554, 0.8874, 0.9131], ["O", "4c", 0.0679, 0.4176, 0.4113], ["O", "4c", 0.0792, 0.8961, 0.4853], ["O", "4c", 0.0843, 0.313, 0.7429], ["O", "4c", 0.0866, 0.3887, 0.0095], ["O", "4c", 0.1059, 0.8307, 0.2589], ["O", "4c", 0.1199, 0.0839, 0.6514], ["O", "4c", 0.1205, 0.3943, 0.5892], ["O", "4c", 0.1274, 0.5917, 0.1678], ["O", "4c", 0.1296, 0.9277, 0.0897], ["O", "4c", 0.1524, 0.1776, 0.4871], ["O", "4c", 0.1568, 0.6797, 0.0103], ["O", "4c", 0.1603, 0.1151, 0.2623], ["O", "4c", 0.1734, 0.5984, 0.7424], ["O", "4c", 0.1855, 0.0944, 0.8299], ["O", "4c", 0.1918, 0.6037, 0.3463], ["O", "4c", 0.2219, 0.3128, 0.17], ["O", "4c", 0.2241, 0.813, 0.6512], ["O", "4c", 0.2325, 0.9293, 0.9888], ["O", "4c", 0.2432, 0.4313, 0.5124]], "relaxed_in": "r²SCAN+U (U = 2.5 eV on Fe and 1.4 eV on Ti)", "starting_structure": "a calculated one from the Materials Project"}, "ground_state": {"method": "r²SCAN+U", "program": "dft", "energy_above_hull_meV_per_atom": 0, "magnetic_order": "ferromagnetic", "kind_of_order_is_decided_in_this_method": false}, "notes_on_the_results": {"notes": ["Electrons: 720 mₑ at 14° from a, 1100 along b and 1200 at 14° from the normal to the ab plane, with a harmonic mean of 960. Their density-of-states mass, that of one band with both spins which would hold as many carriers as all their valleys do, is 17.2 mₑ. At the edge's own wavevector, the next band of its spin lies 0.12 eV higher. Among the states within 0.1 eV of the edge, that vertical distance falls to about 0.10 eV. The other spin's edge lies about 0.01 eV higher.", "Holes: 240 mₑ along b, 530 at 15° from the normal to the bc plane and 580 at 15° from c, with a harmonic mean of 390. Their density-of-states mass, that of one band with both spins which would hold as many carriers as all their valleys do, is 12.9 mₑ. At the edge's own wavevector, the next band of its spin lies 0.03 eV lower. Among the states within 0.1 eV of the edge, that vertical distance falls to zero. The other spin's edge lies about 0.77 eV lower.", "The interpolation failed our checks on a uniform k-mesh of 64 points, so these masses are from one of 192, with any finer points near the band edges.", "The remaining notes are on the crystal's structure and ground state.", "The crystal's relaxation began in space group R32 with 70 atoms in the primitive cell, and didn't keep that symmetry.", "The magnetic order is undecided, since the lowest states are too close to rank with confidence."], "on_the_method": {"known_error": "We have no test on magnets or on bands as narrow as its electrons' and holes', whose masses depend strongly on the functional and the U, and whose real carriers often hop as small polarons."}}, "run_times": {"this_property": ["r²SCAN+U single point with band energies, 12 runs (70 atoms, 64 k-points, spin-polarised): from 1.7 min (bands at 21 k-points) to 19 min (bands at 160 k-points) on 16 vCPUs, summing to 1.7 h.", "BoltzTraP2, band interpolation and Boltzmann transport, 2 runs (70 atoms, 28 bands): 4 s (21 irreducible k-points) and 5 s (57 irreducible k-points) on 4 vCPUs (AMD EPYC).", "Together these used 27 vCPU-hours."]}}